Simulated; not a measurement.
{"formula": "Cu2MgSiTe3S", "space_group": "Cm", "property": "point defect", "of": {"defect": "Mg vacancy"}, "method": {"name": "HSE06 supercell at one k-point, with the atoms held where r²SCAN+rVV10 left them after a search in PBEsol, and corrected for its size", "program": "VASP 6.6.1, with our DFT code for the band gap and the permittivities, and pydefect 0.10.1 for the correction"}, "notes": ["Charges from +2 to −2 were calculated, in a supercell of 48 atoms whose images lie 10.9 Å apart. There, at one mean-value k-point, away from Γ, VASP relaxed 25 defect structures with PBEsol, and then, with r²SCAN+rVV10, the best at each charge that the defect held. A relaxation stops, often at its first step in the second functional, once it is predicted to gain under 4 meV more in the first or 8 meV in the second, and that gain is counted. One that runs out of steps may have up to 50 meV left. The size correction (after Kumagai and Oba) uses a static permittivity of 9.8 to 10.7 by axis.", "At a charge of 0 or above, the vacancy's holes can bond the anions around it in many ways. So further starting structures brought those anions together, or moved one towards the empty site. The most promising new structures, if any, were also relaxed in r²SCAN+rVV10, and count where it finds them clearly lower. A still lower one isn't ruled out.", "The remaining notes are on the crystal's structure and ground state.", "r²SCAN+rVV10 puts Cu's and Ag's filled d levels too high, so such a compound's gap is typically 0.6 to 1.1 eV too narrow, and can close."], "caution": "Some of these results are doubtful; see the notes after them.", "structure": {"cell": {"a": 8.384, "b": 8.391, "c": 6.968, "beta": 125.8}, "sites": [["Cu", "4b", 0, 0.225, 0], ["Mg", "2a", 0.4545, 0, 0.4455], ["Si", "2a", 0.0048, 0, 0.4664], ["Te", "2a", 0.6314, 0, 0.2041], ["Te", "4b", 0.1253, 0.2365, 0.7413], ["S", "2a", 0.0916, 0, 0.2256]], "relaxed_in": "r²SCAN+rVV10", "starting_structure": "a calculated one from the Open Quantum Materials Database"}, "values": {"host_band_gap_eV": 1.72, "stable_charges": [0, -1, -2], "transition_levels": [{"charges": "0/-1", "above_valence_band_eV": null, "below_conduction_band_eV": null}, {"charges": "-1/-2", "above_valence_band_eV": null, "below_conduction_band_eV": null}]}, "ground_state": {"method": "r²SCAN+rVV10", "program": "our DFT code", "energy_above_hull_meV_per_atom": 87, "magnetic_order": "none"}, "notes_on_the_results": {"notes": ["VASP then ran HSE06 on three of the defect's structures and on the perfect cell, with the atoms held. Those are the states that were stable in r²SCAN or might become so, and the hybrid hasn't tested any other charge. The valence-band top is the perfect cell's highest level, moved by r²SCAN's step from its k-point to the true top, and the gap of 1.7 eV is HSE06's by our DFT code. These values leave out spin–orbit coupling, which narrows the ground state's gap by 0.08 eV.", "A carrier is widely spread in the hybrid. In so small a cell its exchange with itself and the size correction then make its level too deep, so that isn't settled. In our tests such acceptors came out 0.15 to 0.35 eV deeper than measured.", "As the Fermi level rises through the gap, the defect's charge goes from 0 to −1, then −2. (0/−1) isn't settled, and came out 0.14 eV above the valence-band top and 1.58 eV below the conduction-band bottom. (−1/−2) isn't settled, and came out 0.52 eV above the valence-band top and 1.20 eV below the conduction-band bottom. No positive state was found to be stable in the gap.", "Counting from the valence-band top, the study from r²SCAN+rVV10's energies, in the same gap, has (0/−1) not settled; (−1/−2) at 0.32 eV.", "At a charge of −2, its nearest S (at first 2.48 Å away) moves about 0.05 Å inwards, and its 3 nearest Te (at first 2.78 to 2.82 Å away) move about 0.2 Å inwards. At a charge of −1, with one unpaired electron and 31% of the atoms' spin on two Te, its nearest S (at first 2.48 Å away) moves about 0.1 Å inwards, and its 3 nearest Te (at first 2.78 to 2.82 Å away) move about 0.25 Å inwards. At a charge of 0, its nearest S (at first 2.48 Å away) moves about 0.1 Å inwards, and its 3 nearest Te (at first 2.78 to 2.82 Å away) move about 0.25 Å inwards.", "At a charge of 0 and −1 a carrier has a wide orbital, which in so small a cell gains up to 0.11 eV too much by exchange with itself, so it may be bound that much less."], "on_the_method": {"known_error": "This sort of defect wasn't checked systematically, but donors' levels deeper than 0.1 eV were 0.3 eV from measured ones on average, and anion vacancies' 0.5 eV."}}, "run_times": {"this_property": ["Our DFT code, r²SCAN single point, 2 runs (8 atoms): 10 s (60 k-points) and 24 s (200 k-points) on 4 vCPUs (AMD EPYC).", "Our DFT code, r²SCAN single point with band energies, 2 runs (8 atoms, 60 k-points): 10 s (bands at 21 k-points) and 30 s (bands at 106 k-points) on 4 vCPUs (AMD EPYC).", "Our DFT code, HSE06 single point with band energies (8 atoms, 75 k-points, bands at 5 k-points): 2.0 min on 16 vCPUs (AMD EPYC).", "Our DFT code, r²SCAN single point with band energies (8 atoms, 100 k-points, bands at 4 k-points): 13 s on 4 vCPUs (AMD EPYC).", "Our DFT code, r²SCAN DFPT Γ-point phonons, permittivity and Born charges with their ground state (8 atoms, 120 k-points, further k-points of its own for the field's response): 71 s on 16 vCPUs (AMD EPYC).", "pydefect, finite-size charge corrections, 19 runs: 2 to 3 s each on 4 vCPUs (AMD EPYC), summing to 40 s.", "Its runs, timed or not, include those on the perfect crystal, and the semilocal search for the defect's structures."]}}